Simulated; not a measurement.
{"material": "GaAs/Ge₀.₉₀₆₂₅Sn₀.₀₉₃₇₅ on GaAs(110)", "family": "junctions between semiconductors of different families", "design": {"substrate": "GaAs", "face": "110", "first": "GaAs", "second": "Ge0.90625Sn0.09375"}, "junction": "GaAs/Ge₀.₉₀₆₂₅Sn₀.₀₉₃₇₅ on GaAs(110)", "substrate": "GaAs", "face": "110", "method": "VASP. Each layer is strained to the substrate's lattice and relaxed in r²SCAN+rVV10. Its band edges are HSE06's, plus the shift that spin–orbit coupling gives the valence edge in r²SCAN. A superlattice of the two, relaxed in r²SCAN, lines them up. An alloy's conduction edge is the centre of its lowest unfolded valley. Its valence edge comes from the centre of its cell's three top levels, split again by the standard three-band formula, with its parents' calculated splitting under this strain and the cell's own strength of spin–orbit coupling.", "check_against_measurements": {"summary": "Against 14 measured junctions between families, the barrier for holes missed by 0.38 eV on average and by up to 0.75. Ten have germanium or its tin alloy as one side, six of them from one laboratory, and all ten steps came out too large in size. Only two join a III–V to a II–VI, and both came out about 0.2 eV too small. The other two, with silicon and copper chloride, came out 0.6 eV too small, and silicon-rich layers were left out of these rules after that was seen. Ten were measured on (001), where the offset depends on the interface's make-up, and all were calculated on (110). Barriers for electrons missed by 0.34 on average, their changes were no better than predicting none, and the gaps weren't scored.", "properties": {"barrier for holes": {"bar": "missed, with values 0.38 eV off on average against a bar of 0.34, though its error in a change is 0.17 where predicting no change has 0.49", "least_change_taken_as_resolved": "0.65 eV"}}, "failed": {"barrier for electrons": "an error in a change of 0.34 eV, against a bar of 0.17 and 0.33 for predicting no change"}}, "limits": "The atoms are at rest and the interfaces abrupt. Each layer is taken as coherent and uniform, whether or not it could be grown so. This method's gaps are mostly too small, by up to about 0.3 eV in cubic III–V compounds, 0.5 in cubic II–VI ones and 0.9 in ZnO, so it can close a narrow gap that is really open. Real interfaces between families mix and dope each other, which is left out. Against the centre of the top levels in cells of 256 atoms, in r²SCAN without spin–orbit coupling, an alloy's valence edge was mostly within 0.04 eV, but up to 0.12 too low in alloys of very unlike anions, whose highest, partly localised level lay up to 0.18 above it. The small cell also mixes the valleys, so the conduction edge can lie 0.3 eV above the cell's lowest level, and is then uncertain by about 0.1.", "definition": "A barrier is the step in energy that a carrier meets in passing from the first layer into the second, as the mean of the superlattice's two interfaces. For electrons it is the second layer's conduction edge less the first's, and for holes the first layer's valence edge less the second's.", "barriers_eV": {"HSE06": {"electrons": -0.144, "holes": -0.797}, "HSE06 with spin–orbit coupling": {"electrons": -0.144, "holes": -0.795}}, "alignment_as_calculated": "of type I, with both carriers in the second layer, though its smaller barrier is near enough to zero for the method's error to change the type", "first_layer": {"material": "GaAs", "cell": "four atoms", "unstrained_a_by_Vegards_law_A": 5.651, "mean_strain_in_plane_percent": 0.0, "strain_along_growth_axis_percent": -0.0, "mean_tensile_stress_in_plane_GPa": -0.0, "mean_bond_lengths_A": {"Ga–As": 2.447}, "band_gap_eV": {"HSE06": 1.412, "HSE06 with spin–orbit coupling": 1.304}, "HSE06_valleys_above_conduction_edge_eV": {"Γ": [-0.0], "L": [0.35, 0.35, 0.35, 0.35], "Δ": [0.62, 0.62, 0.62], "X": [0.65, 0.65, 0.65]}, "r2SCAN_splitting_of_top_two_valence_bands_eV": 0.0, "structure_before_relaxing": {"cell_A": [[3.996, 0.0, 0.0], [0.0, 5.651, 0.0], [0.0, 0.0, 3.996]], "symbols": ["Ga", "As", "Ga", "As"], "positions_A": [[0.0, 0.0, 0.999], [0.0, 1.413, 2.997], [1.998, 2.826, 2.997], [1.998, 4.238, 0.999]]}, "structure_after_relaxing": {"cell_A": [[3.996, 0.0, 0.0], [0.0, 5.651, 0.0], [0.0, 0.0, 3.996]], "symbols": ["Ga", "As", "Ga", "As"], "positions_A": [[0.0, 0.0, 0.999], [0.0, 1.413, 2.997], [1.998, 2.826, 2.997], [1.998, 4.238, 0.999]]}}, "second_layer": {"material": "Ge0.90625Sn0.09375", "cell": "one special quasirandom structure of 32 atoms", "unstrained_a_by_Vegards_law_A": 5.733, "mean_strain_in_plane_percent": -1.43, "strain_along_growth_axis_percent": 0.88, "mean_tensile_stress_in_plane_GPa": -2.5, "mean_bond_lengths_A": {"Ge–Ge": 2.445, "Ge–Sn": 2.567, "Sn–Sn": 2.691}, "band_gap_eV": {"HSE06": 0.471, "HSE06 with spin–orbit coupling": 0.366}, "HSE06_valleys_above_conduction_edge_eV": {"L": [0.25, 0.24, 0.0, 0.0], "Γ": [0.1], "Δ": [0.43, 0.42, 0.24], "X": [0.59, 0.54, 0.31]}, "splitting_of_top_two_valence_bands_from_its_parents_under_this_strain_eV": 0.104, "small_cells_own_highest_level_above_the_valence_edge_eV": 0.015, "structure_before_relaxing": {"cell_A": [[7.992, 0.0, 0.0], [0.0, 11.302, 0.0], [0.0, 0.0, 8.178]], "symbols": ["Ge", "Ge", "Ge", "Ge", "Ge", "Ge", "Ge", "Ge", "Ge", "Ge", "Ge", "Ge", "Ge", "Ge", "Sn", "Ge", "Ge", "Ge", "Ge", "Ge", "Ge", "Ge", "Ge", "Ge", "Ge", "Ge", "Ge", "Ge", "Ge", "Sn", "Ge", "Sn"], "positions_A": [[0.0, 0.0, 1.022], [0.0, 1.413, 3.067], [1.998, 2.826, 3.067], [1.998, 4.238, 1.022], [0.0, 0.0, 5.111], [0.0, 1.413, 7.156], [1.998, 2.826, 7.156], [1.998, 4.238, 5.111], [0.0, 5.651, 1.022], [0.0, 7.064, 3.067], [1.998, 8.476, 3.067], [1.998, 9.889, 1.022], [0.0, 5.651, 5.111], [0.0, 7.064, 7.156], [1.998, 8.476, 7.156], [1.998, 9.889, 5.111], [3.996, 0.0, 1.022], [3.996, 1.413, 3.067], [5.994, 2.826, 3.067], [5.994, 4.238, 1.022], [3.996, 0.0, 5.111], [3.996, 1.413, 7.156], [5.994, 2.826, 7.156], [5.994, 4.238, 5.111], [3.996, 5.651, 1.022], [3.996, 7.064, 3.067], [5.994, 8.476, 3.067], [5.994, 9.889, 1.022], [3.996, 5.651, 5.111], [3.996, 7.064, 7.156], [5.994, 8.476, 7.156], [5.994, 9.889, 5.111]]}, "structure_after_relaxing": {"cell_A": [[7.992, 0.0, 0.0], [0.0, 11.302, 0.0], [0.0, 0.0, 8.179]], "symbols": ["Ge", "Ge", "Ge", "Ge", "Ge", "Ge", "Ge", "Ge", "Ge", "Ge", "Ge", "Ge", "Ge", "Ge", "Sn", "Ge", "Ge", "Ge", "Ge", "Ge", "Ge", "Ge", "Ge", "Ge", "Ge", "Ge", "Ge", "Ge", "Ge", "Sn", "Ge", "Sn"], "positions_A": [[-0.011, 0.052, 1.056], [-0.003, 1.447, 3.054], [1.979, 2.831, 3.052], [1.979, 4.2, 1.04], [0.062, 0.13, 5.083], [0.015, 1.431, 7.172], [1.998, 2.857, 7.172], [1.98, 4.207, 5.094], [0.002, 5.614, 1.039], [0.013, 7.034, 3.05], [1.995, 8.492, 3.061], [1.989, 9.98, 1.124], [-0.018, 5.638, 5.097], [-0.053, 6.959, 7.176], [1.92, 8.581, 7.148], [1.984, 9.991, 4.998], [4.014, 0.032, 1.042], [3.998, 1.453, 3.054], [6.01, 2.815, 3.066], [6.008, 4.186, 1.054], [3.932, 0.109, 5.095], [3.979, 1.428, 7.171], [5.992, 2.833, 7.156], [6.007, 4.186, 5.079], [3.989, 5.536, 1.125], [3.978, 7.028, 3.045], [5.992, 8.403, 2.982], [6.013, 9.897, 1.047], [4.007, 5.563, 5.002], [4.059, 6.948, 7.168], [6.084, 8.477, 7.258], [6.007, 9.886, 5.104]]}}, "superlattice_before_relaxing": {"cell_A": [[7.992, 0.0, 0.0], [0.0, 11.302, 0.0], [0.0, 0.0, 32.342]], "symbols": ["Ga", "As", "Ga", "As", "Ga", "As", "Ga", "As", "Ga", "As", "Ga", "As", "Ga", "As", "Ga", "As", "Ga", "As", "Ga", "As", "Ga", "As", "Ga", "As", "Ga", "As", "Ga", "As", "Ga", "As", "Ga", "As", "Ga", "As", "Ga", "As", "Ga", "As", "Ga", "As", "Ga", "As", "Ga", "As", "Ga", "As", "Ga", "As", "Ga", "As", "Ga", "As", "Ga", "As", "Ga", "As", "Ga", "As", "Ga", "As", "Ga", "As", "Ga", "As", "Ge", "Ge", "Ge", "Ge", "Ge", "Ge", "Ge", "Ge", "Ge", "Ge", "Ge", "Ge", "Ge", "Ge", "Sn", "Ge", "Ge", "Ge", "Ge", "Ge", "Ge", "Ge", "Ge", "Ge", "Ge", "Ge", "Ge", "Ge", "Ge", "Sn", "Ge", "Sn", "Ge", "Ge", "Ge", "Ge", "Ge", "Ge", "Ge", "Ge", "Ge", "Ge", "Ge", "Ge", "Ge", "Ge", "Sn", "Ge", "Ge", "Ge", "Ge", "Ge", "Ge", "Ge", "Ge", "Ge", "Ge", "Ge", "Ge", "Ge", "Ge", "Sn", "Ge", "Sn"], "positions_A": [[0.0, 0.0, 0.999], [0.0, 1.413, 2.997], [1.998, 2.826, 2.997], [1.998, 4.238, 0.999], [0.0, 0.0, 4.995], [0.0, 1.413, 6.993], [1.998, 2.826, 6.993], [1.998, 4.238, 4.995], [0.0, 0.0, 8.991], [0.0, 1.413, 10.989], [1.998, 2.826, 10.989], [1.998, 4.238, 8.991], [0.0, 0.0, 12.987], [0.0, 1.413, 14.984], [1.998, 2.826, 14.984], [1.998, 4.238, 12.987], [0.0, 5.651, 0.999], [0.0, 7.064, 2.997], [1.998, 8.476, 2.997], [1.998, 9.889, 0.999], [0.0, 5.651, 4.995], [0.0, 7.064, 6.993], [1.998, 8.476, 6.993], [1.998, 9.889, 4.995], [0.0, 5.651, 8.991], [0.0, 7.064, 10.989], [1.998, 8.476, 10.989], [1.998, 9.889, 8.991], [0.0, 5.651, 12.987], [0.0, 7.064, 14.984], [1.998, 8.476, 14.984], [1.998, 9.889, 12.987], [3.996, 0.0, 0.999], [3.996, 1.413, 2.997], [5.994, 2.826, 2.997], [5.994, 4.238, 0.999], [3.996, 0.0, 4.995], [3.996, 1.413, 6.993], [5.994, 2.826, 6.993], [5.994, 4.238, 4.995], [3.996, 0.0, 8.991], [3.996, 1.413, 10.989], [5.994, 2.826, 10.989], [5.994, 4.238, 8.991], [3.996, 0.0, 12.987], [3.996, 1.413, 14.984], [5.994, 2.826, 14.984], [5.994, 4.238, 12.987], [3.996, 5.651, 0.999], [3.996, 7.064, 2.997], [5.994, 8.476, 2.997], [5.994, 9.889, 0.999], [3.996, 5.651, 4.995], [3.996, 7.064, 6.993], [5.994, 8.476, 6.993], [5.994, 9.889, 4.995], [3.996, 5.651, 8.991], [3.996, 7.064, 10.989], [5.994, 8.476, 10.989], [5.994, 9.889, 8.991], [3.996, 5.651, 12.987], [3.996, 7.064, 14.984], [5.994, 8.476, 14.984], [5.994, 9.889, 12.987], [7.981, 0.052, 17.04], [7.989, 1.447, 19.037], [1.979, 2.831, 19.036], [1.979, 4.2, 17.024], [0.062, 0.13, 21.066], [0.015, 1.431, 23.156], [1.998, 2.857, 23.155], [1.98, 4.207, 21.077], [0.002, 5.614, 17.022], [0.013, 7.034, 19.034], [1.995, 8.492, 19.045], [1.989, 9.98, 17.108], [7.974, 5.638, 21.081], [7.938, 6.959, 23.159], [1.92, 8.581, 23.132], [1.984, 9.991, 20.982], [4.014, 0.032, 17.025], [3.998, 1.453, 19.037], [6.01, 2.815, 19.05], [6.008, 4.186, 17.037], [3.932, 0.109, 21.078], [3.979, 1.428, 23.155], [5.992, 2.833, 23.14], [6.007, 4.186, 21.063], [3.989, 5.536, 17.108], [3.978, 7.028, 19.028], [5.992, 8.403, 18.966], [6.013, 9.897, 17.031], [4.007, 5.563, 20.985], [4.059, 6.948, 23.152], [6.084, 8.477, 23.242], [6.007, 9.886, 21.087], [7.981, 0.052, 25.219], [7.989, 1.447, 27.216], [1.979, 2.831, 27.215], [1.979, 4.2, 25.203], [0.062, 0.13, 29.246], [0.015, 1.431, 31.335], [1.998, 2.857, 31.335], [1.98, 4.207, 29.256], [0.002, 5.614, 25.202], [0.013, 7.034, 27.213], [1.995, 8.492, 27.224], [1.989, 9.98, 25.287], [7.974, 5.638, 29.26], [7.938, 6.959, 31.338], [1.92, 8.581, 31.311], [1.984, 9.991, 29.161], [4.014, 0.032, 25.204], [3.998, 1.453, 27.216], [6.01, 2.815, 27.229], [6.008, 4.186, 25.216], [3.932, 0.109, 29.257], [3.979, 1.428, 31.334], [5.992, 2.833, 31.319], [6.007, 4.186, 29.242], [3.989, 5.536, 25.287], [3.978, 7.028, 27.208], [5.992, 8.403, 27.145], [6.013, 9.897, 25.21], [4.007, 5.563, 29.164], [4.059, 6.948, 31.331], [6.084, 8.477, 31.421], [6.007, 9.886, 29.266]]}, "superlattice_after_relaxing": {"cell_A": [[7.992, 0.0, 0.0], [0.0, 11.302, 0.0], [0.0, 0.0, 32.342]], "symbols": ["Ga", "As", "Ga", "As", "Ga", "As", "Ga", "As", "Ga", "As", "Ga", "As", "Ga", "As", "Ga", "As", "Ga", "As", "Ga", "As", "Ga", "As", "Ga", "As", "Ga", "As", "Ga", "As", "Ga", "As", "Ga", "As", "Ga", "As", "Ga", "As", "Ga", "As", "Ga", "As", "Ga", "As", "Ga", "As", "Ga", "As", "Ga", "As", "Ga", "As", "Ga", "As", "Ga", "As", "Ga", "As", "Ga", "As", "Ga", "As", "Ga", "As", "Ga", "As", "Ge", "Ge", "Ge", "Ge", "Ge", "Ge", "Ge", "Ge", "Ge", "Ge", "Ge", "Ge", "Ge", "Ge", "Sn", "Ge", "Ge", "Ge", "Ge", "Ge", "Ge", "Ge", "Ge", "Ge", "Ge", "Ge", "Ge", "Ge", "Ge", "Sn", "Ge", "Sn", "Ge", "Ge", "Ge", "Ge", "Ge", "Ge", "Ge", "Ge", "Ge", "Ge", "Ge", "Ge", "Ge", "Ge", "Sn", "Ge", "Ge", "Ge", "Ge", "Ge", "Ge", "Ge", "Ge", "Ge", "Ge", "Ge", "Ge", "Ge", "Ge", "Sn", "Ge", "Sn"], "positions_A": [[-0.006, 0.04, 0.986], [-0.009, 1.319, 3.066], [1.991, 2.703, 3.034], [1.977, 4.144, 1.052], [0.001, -0.106, 5.04], [0.0, 1.327, 7.021], [1.998, 2.741, 7.003], [2.001, 4.16, 5.006], [-0.0, -0.08, 9.022], [-0.0, 1.334, 11.02], [1.997, 2.743, 11.002], [1.998, 4.15, 9.004], [-0.002, -0.087, 13.011], [-0.005, 1.362, 15.0], [1.996, 2.787, 15.039], [1.997, 4.147, 13.0], [-0.007, 5.58, 0.982], [-0.0, 6.974, 3.004], [1.997, 8.388, 3.034], [1.991, 9.95, 1.14], [0.004, 5.575, 5.018], [0.002, 6.977, 7.024], [1.999, 8.388, 7.034], [2.001, 9.791, 5.037], [0.001, 5.562, 9.02], [0.001, 6.979, 11.018], [1.998, 8.394, 11.004], [1.998, 9.811, 9.017], [-0.0, 5.56, 13.017], [-0.002, 7.029, 14.995], [1.999, 8.455, 15.024], [1.997, 9.81, 12.992], [4.012, 0.014, 0.96], [4.008, 1.324, 3.034], [6.003, 2.719, 3.05], [6.015, 4.114, 1.039], [3.996, -0.095, 5.025], [3.997, 1.329, 7.016], [5.995, 2.743, 7.006], [5.993, 4.173, 5.017], [3.997, -0.08, 9.019], [3.996, 1.335, 11.02], [5.995, 2.743, 11.006], [5.995, 4.15, 9.008], [3.998, -0.087, 13.015], [3.999, 1.363, 15.007], [5.994, 2.804, 15.052], [5.994, 4.149, 13.003], [4.002, 5.493, 1.107], [3.999, 6.975, 3.048], [5.998, 8.39, 3.019], [6.015, 9.874, 1.056], [3.994, 5.579, 5.048], [3.995, 6.979, 7.045], [5.994, 8.386, 7.019], [5.992, 9.793, 5.022], [3.996, 5.559, 9.027], [3.995, 6.98, 11.016], [5.994, 8.391, 10.993], [5.995, 9.809, 9.005], [3.996, 5.556, 13.004], [3.996, 7.029, 14.966], [5.992, 8.462, 15.016], [5.994, 9.806, 12.979], [7.996, 0.007, 17.05], [8.0, 1.538, 18.969], [1.986, 2.948, 19.01], [1.999, 4.27, 16.966], [0.057, 0.238, 21.021], [0.015, 1.52, 23.123], [1.998, 2.943, 23.143], [1.977, 4.287, 21.068], [0.013, 5.677, 17.045], [0.016, 7.123, 19.032], [1.994, 8.58, 19.024], [2.002, 9.904, 16.975], [7.969, 5.713, 21.062], [7.937, 7.047, 23.13], [1.92, 8.671, 23.097], [1.978, 10.094, 20.949], [3.991, 0.023, 17.071], [3.985, 1.543, 19.013], [6.002, 2.915, 19.0], [5.99, 4.29, 16.987], [3.933, 0.202, 21.055], [3.978, 1.514, 23.132], [5.99, 2.918, 23.127], [6.01, 4.247, 21.042], [3.98, 5.686, 17.007], [3.975, 7.124, 18.982], [5.993, 8.49, 18.948], [5.988, 9.911, 16.967], [4.011, 5.629, 20.923], [4.059, 7.031, 23.089], [6.083, 8.566, 23.221], [6.009, 9.979, 21.065], [7.981, 0.137, 25.181], [7.988, 1.534, 27.177], [1.98, 2.919, 27.201], [1.98, 4.29, 25.188], [0.06, 0.223, 29.209], [0.021, 1.465, 31.32], [2.0, 2.894, 31.275], [1.981, 4.312, 29.237], [0.002, 5.704, 25.172], [0.012, 7.122, 27.18], [1.993, 8.579, 27.211], [1.987, 10.061, 25.265], [7.974, 5.741, 29.227], [7.941, 6.984, 31.341], [1.929, 8.602, 31.271], [1.982, 10.082, 29.154], [4.01, 0.118, 25.175], [3.998, 1.539, 27.182], [6.009, 2.906, 27.209], [6.005, 4.28, 25.195], [3.932, 0.199, 29.219], [3.976, 1.461, 31.314], [5.993, 2.854, 31.248], [6.006, 4.288, 29.22], [3.987, 5.635, 25.243], [3.979, 7.12, 27.171], [5.993, 8.496, 27.136], [6.011, 9.984, 25.194], [4.007, 5.669, 29.136], [4.058, 6.954, 31.364], [6.079, 8.497, 31.389], [6.006, 9.974, 29.267]]}, "run_times": ["r²SCAN+rVV10 relaxation of a strained layer in VASP, 2 runs (4 to 32 atoms): 31 to 2,312 s each on 16 vCPUs (AMD EPYC).", "r²SCAN and HSE06 levels of a strained layer in VASP, 2 runs (4 to 32 atoms): 118 to 4,309 s each on 16 vCPUs (AMD EPYC).", "r²SCAN levels of a strained layer, without and with spin–orbit coupling, in VASP, 2 runs (4 to 32 atoms): 30 to 1,283 s each on 16 vCPUs (AMD EPYC).", "r²SCAN relaxation of the superlattice in VASP (128 atoms): 4,023 s on 60 vCPUs (AMD EPYC)."]}